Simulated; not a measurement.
{"formula": "Sc2Rh6C", "space_group": "Fm-3m", "property": "orbital make-up of the electronic states", "method": {"name": "r²SCAN, with Löwdin's projections of the states", "program": "our DFT code", "known_error": "In our tests on 61 crystals, our DFT code and VASP agreed within 0.05 eV on a centre and 1 point on a share nine times in ten, but another choice of orbitals often changes a share by 10 to 60% of itself, and typically moves a centre by 0.1 eV, or by 0.3 for an early metal's d and 0.7 for a metal's p."}, "notes": ["Our DFT code projects the states on free atoms' orbitals, made orthogonal by Löwdin's method, and our own script averages over energy, so counts and shares are approximate.", "A shell's centre is the mean energy of the middle 80% of its filled states, over all its element's atoms, and its marks are the means around their 10% and 90% points. Its count includes its share of the bonds, so a formally empty shell has one too.", "Energies are from the Fermi level, and states are counted down to −12 eV, or −17 for Sc 3d and C 2p. A shell may have gaps between its marks, so its centre is a mean and needn't be a level. Weight in a distant band can pull a mark far out, and the centre too.", "Densities of states are of both spins, and are converged to about 5%, except beside narrow peaks and in dips. Those at the Fermi level are averaged over about 0.1 eV, so beside a steep edge they take in its tail.", "The rest of the states lies in shells that aren't named, such as most elements' outer s, or in no orbital, as between the atoms. Most metals' empty p shells aren't projected on, so their neighbours' counts and shares take in part of that weight.", "The d shell of Sc is wide enough to take in part of the neighbours' states, so its weight in the filled states and at the Fermi level can be too high."], "values": {"filled_shells": {"Sc 3d": {"electrons_per_atom": 1.8, "centre_eV": -2.47, "lower_mark_eV": -4.6, "upper_mark_eV": -0.6}, "Rh 4d": {"electrons_per_atom": 8.2, "centre_eV": -2.74, "lower_mark_eV": -4.9, "upper_mark_eV": -0.9}, "C 2p": {"electrons_per_atom": 3.1, "centre_eV": -5.99, "lower_mark_eV": -7.0, "upper_mark_eV": -1.9}}, "states_at_the_fermi_level_per_eV_per_atom": 0.56, "mean_states_per_eV_per_atom_in_ranges_from_the_fermi_level": {"−1.5 to 0 eV": 1.06, "−0.3 to 0 eV": 0.54, "0 to 0.3 eV": 0.7, "0 to 1.5 eV": 0.3}, "shares_at_the_fermi_level_percent": {"Rh 4d": 79, "Sc 3d": 7, "C 2p": 2, "the rest": 11}, "states_at_the_fermi_level_per_eV_per_atom_of_its_element": {"Sc 3d": 0.19, "Rh 4d": 0.67, "C 2p": 0.11}}, "structure": {"cell": {"a": 7.936}, "sites": [["Sc", "8c", 0.25, 0.25, 0.25], ["Rh", "24e", 0.2555, 0, 0], ["C", "4a", 0, 0, 0]], "relaxed_in": "r²SCAN", "starting_structure": "a calculated one, made by putting other elements into a structure from the Materials Project or the Crystallography Open Database and relaxing it with the learned potential PET-OMat"}, "ground_state": {"method": "r²SCAN", "program": "our DFT code", "energy_above_hull_meV_per_atom": 0, "magnetic_order": "none"}, "notes_on_the_results": {"notes": ["Within 1.5 eV of the Fermi level the density of states, per eV and atom and averaged over about 0.1 eV, is highest (1.98) at −1.35 eV. Within 1.5 eV of the Fermi level it is lowest (0.012) at +1.15 eV."]}, "run_times": {"this_property": ["Our DFT code, r²SCAN single point with density of states (9 atoms, 8×8×8 k-mesh, 14×14×14 k-mesh for the density of states): 23 s on 4 vCPUs (AMD EPYC)."]}}